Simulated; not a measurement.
{"series": "A molecule breaks one of a surface atom's bonds (the proton's relay: none; the surface: Si(100)-(2×1), with one H on each dimer atom; the site: 1; the bond: to *Si (a back bond); the atom's end groups: Br; the atom's bonds to the solid: 3)", "what_changes": "the etchant", "about": "These values are gathered from the members' own records, and the series may have further members that aren't given here. A pair of members is compared in the methods that have both. The methods disagree on it if two put it in opposite orders, each by more than any stated margin, and it's otherwise too close to tell if one is within that margin. Signs are counted likewise. A percentage is null where the mean size is within the margin. Agreement between methods doesn't show that they're right.", "quantities": [{"quantity": "the adsorption energy, in eV", "methods_and_checks": ["Plane-wave PAW DFT on slabs in VASP 6.6.1, with no zero-point terms. A learned potential proposed the structures, r²SCAN+rVV10 converged them, and any other method is a single point on those. Where 17 saddles from the same search were set against experiments, mostly for small molecules on silicon and metals, r²SCAN+rVV10's energy from the gas was off by 0.38 eV on average (70% of their mean size), and too low in 16. Against seven measured activation energies of eliminations from silanes, halodisilanes and germanes in the gas, r²SCAN+rVV10 with zero-point terms was off by 0.18 eV on average (8%), and missed our mark on the changes between like reactions (0.28 eV off, or about 100% of their mean size). On those molecules ωB97M-V (7%) and CCSD(T) (5%) met our marks. The highest step of one atom's removal didn't predict the measured activation energies of eight whole etches of Si and SiO₂, and missed our mark. Three of those, all by halogens or their atoms, had a stage for which no path to a stable product was found, and the other five were off by 0.8 eV on average (about 80%). These checks, and any counts of repeated searches, are from calculations in our DFT code, another code. The quickest 26 of 28 steps that were searched afresh in both codes had the same sort of outcome, though in one a search found only a part of the path. Their r²SCAN+rVV10 barriers and other energies differed by a mean 0.018 eV (under 2%), and by at most 0.05 eV but for two reaction energies (0.13 and 0.28 eV), whose searches probably found different products. The other 2 weren't compared. RPBE has no dispersion term, so can put a state that dispersion binds, as it does a large adsorbed molecule, far too high. The methods' agreement is therefore also counted without it."], "members": [{"member": "Br₂", "note": "Its own record lists a doubt. A search for the etchant's first reaction there has a record of its own.", "r²SCAN+rVV10": -0.37, "HSE06-D3(BJ)": -0.44, "rev-vdW-DF2": -0.42, "RPBE": 0.09}, {"member": "HBr", "note": "Its own record lists a doubt.", "r²SCAN+rVV10": -0.18, "HSE06-D3(BJ)": -0.25, "rev-vdW-DF2": -0.2, "RPBE": 0.02}], "agreement": {"margin": 0.03, "all methods but RPBE": {"on_each_member's_sign": {"agree": 2, "disagree": 0}, "on_each_pair's_order": {"agree": 1, "disagree": 0}}, "all methods": {"on_each_member's_sign": {"agree": 0, "disagree": 1, "too_close_to_tell": 1}, "on_each_pair's_order": {"agree": 0, "disagree": 1}}, "HSE06-D3(BJ) against r²SCAN+rVV10": {"on_each_member's_sign": {"agree": 2, "disagree": 0}, "on_each_pair's_order": {"agree": 1, "disagree": 0}, "mean_difference": -0.07, "mean_absolute_difference_as_percent_of_the_mean_size": 25.5, "mean_absolute_difference_in_changes_between_members_as_percent_of_their_mean_size": 0.0}, "rev-vdW-DF2 against r²SCAN+rVV10": {"on_each_member's_sign": {"agree": 2, "disagree": 0}, "on_each_pair's_order": {"agree": 1, "disagree": 0}, "mean_difference": -0.035, "mean_absolute_difference_as_percent_of_the_mean_size": 12.7, "mean_absolute_difference_in_changes_between_members_as_percent_of_their_mean_size": 15.8}, "RPBE against r²SCAN+rVV10": {"on_each_member's_sign": {"agree": 0, "disagree": 1, "too_close_to_tell": 1}, "on_each_pair's_order": {"agree": 0, "disagree": 1}, "mean_difference": 0.33, "mean_absolute_difference_as_percent_of_the_mean_size": 120.0, "mean_absolute_difference_in_changes_between_members_as_percent_of_their_mean_size": 136.8}}}, {"quantity": "the reaction energy, in eV", "methods_and_checks": ["Plane-wave PAW DFT on slabs in VASP 6.6.1, with no zero-point terms. A learned potential proposed the structures, r²SCAN+rVV10 converged them, and any other method is a single point on those. Where 17 saddles from the same search were set against experiments, mostly for small molecules on silicon and metals, r²SCAN+rVV10's energy from the gas was off by 0.38 eV on average (70% of their mean size), and too low in 16. Against seven measured activation energies of eliminations from silanes, halodisilanes and germanes in the gas, r²SCAN+rVV10 with zero-point terms was off by 0.18 eV on average (8%), and missed our mark on the changes between like reactions (0.28 eV off, or about 100% of their mean size). On those molecules ωB97M-V (7%) and CCSD(T) (5%) met our marks. The highest step of one atom's removal didn't predict the measured activation energies of eight whole etches of Si and SiO₂, and missed our mark. Three of those, all by halogens or their atoms, had a stage for which no path to a stable product was found, and the other five were off by 0.8 eV on average (about 80%). These checks, and any counts of repeated searches, are from calculations in our DFT code, another code. The quickest 26 of 28 steps that were searched afresh in both codes had the same sort of outcome, though in one a search found only a part of the path. Their r²SCAN+rVV10 barriers and other energies differed by a mean 0.018 eV (under 2%), and by at most 0.05 eV but for two reaction energies (0.13 and 0.28 eV), whose searches probably found different products. The other 2 weren't compared. RPBE has no dispersion term, so can put a state that dispersion binds, as it does a large adsorbed molecule, far too high. The methods' agreement is therefore also counted without it."], "members": [{"member": "Br₂", "note": "Its own record lists a doubt. A search for the etchant's first reaction there has a record of its own.", "r²SCAN+rVV10": -0.86, "HSE06-D3(BJ)": -0.92, "rev-vdW-DF2": -0.88, "RPBE": 0.27}, {"member": "HBr", "note": "Its own record lists a doubt.", "r²SCAN+rVV10": -0.06, "HSE06-D3(BJ)": -0.07, "rev-vdW-DF2": -0.08, "RPBE": 0.51}], "agreement": {"margin": 0.03, "all methods but RPBE": {"on_each_member's_sign": {"agree": 2, "disagree": 0}, "on_each_pair's_order": {"agree": 1, "disagree": 0}}, "all methods": {"on_each_member's_sign": {"agree": 0, "disagree": 2}, "on_each_pair's_order": {"agree": 1, "disagree": 0}}, "HSE06-D3(BJ) against r²SCAN+rVV10": {"on_each_member's_sign": {"agree": 2, "disagree": 0}, "on_each_pair's_order": {"agree": 1, "disagree": 0}, "mean_difference": -0.035, "mean_absolute_difference_as_percent_of_the_mean_size": 7.6, "mean_absolute_difference_in_changes_between_members_as_percent_of_their_mean_size": 6.3}, "rev-vdW-DF2 against r²SCAN+rVV10": {"on_each_member's_sign": {"agree": 2, "disagree": 0}, "on_each_pair's_order": {"agree": 1, "disagree": 0}, "mean_difference": -0.02, "mean_absolute_difference_as_percent_of_the_mean_size": 4.3, "mean_absolute_difference_in_changes_between_members_as_percent_of_their_mean_size": 0.0}, "RPBE against r²SCAN+rVV10": {"on_each_member's_sign": {"agree": 0, "disagree": 2}, "on_each_pair's_order": {"agree": 1, "disagree": 0}, "mean_difference": 0.85, "mean_absolute_difference_as_percent_of_the_mean_size": 184.8, "mean_absolute_difference_in_changes_between_members_as_percent_of_their_mean_size": 70.0}}}]}